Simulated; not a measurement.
{"formula": "Y2Pa2Se7", "space_group": "Imm2", "property": "altermagnetism and spin splitting", "method": {"name": "r²SCAN", "program": "dft", "known_error": "Its classing of a given order agreed with a second analysis for all 137 antiferromagnets in our tests, so it is as sure as the calculated order and structure."}, "notes": ["The values leave out spin–orbit coupling.", "The remaining notes are on the crystal's structure and ground state.", "Few compounds of Pa have been made, so a missing competing phase is likelier than usual.", "A partly filled 5f shell has several states in r²SCAN, and a calculation can end in one that is up to 0.1 eV per atom above the lowest, with another gap and another ranking of the magnetic orders.", "The moments on protactinium are the spins alone, without the orbital moment, which opposes the spin and is usually as large or larger. The real moments on protactinium, and their order, may be quite different, or they may vanish.", "r²SCAN puts the filled 5f levels of protactinium too high and the empty ones too low, so the real gap may be much wider than r²SCAN's.", "The ground state's band edges weren't searched for again with spin–orbit coupling, so its gap with that may be too wide. The ground state's two gaps alone don't show whether spin–orbit coupling has inverted the bands.", "r²SCAN can choose the wrong magnetic order, or give one to a crystal that really has none."], "structure": {"cell": {"a": 4.052, "b": 14.731, "c": 9.052}, "sites": [["Y", "2a", 0, 0, 0], ["Y", "2b", 0, 0.5, 0.0371], ["Pa", "4d", 0, 0.2394, 0.2352], ["Se", "2a", 0, 0, 0.3129], ["Se", "4d", 0, 0.1107, 0.7221], ["Se", "4d", 0, 0.317, 0.937], ["Se", "4d", 0, 0.3597, 0.5432]], "relaxed_in": "r²SCAN", "starting_structure": "a calculated one from the Alexandria database"}, "values": {"is_altermagnet": false, "largest_spin_moment_within_a_sphere_μB": 0.87, "best_other_order_less_best_altermagnet_meV_per_magnetic_atom": -2.0}, "ground_state": {"method": "r²SCAN", "program": "dft", "energy_above_hull_meV_per_atom": 37, "magnetic_order": "antiferromagnetic"}, "notes_on_the_results": {"notes": ["In the calculated order, spins are parallel out to 4.97 Å, and opposed in all of the Pa–Pa pairs at 7.05 Å and in none at 7.58 Å. The real crystal's pattern can be another.", "It isn't an altermagnet, since a translation takes one spin's atoms to the other's, which makes the two spins' bands the same at every k-point. Of the orders that were searched, the best altermagnet lies 2 meV per Pa higher. That compares the best order of each sort on the structure and k-points of the search's rougher runs, and so leaves out what each gains by relaxing."]}}